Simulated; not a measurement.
{"formula": "Hf4RhZn", "space_group": "P4/mmm", "property": "electric field gradients and quadrupole couplings", "method": {"name": "r²SCAN", "program": "dft", "known_error": "In our tests on 74 crystals, 83 quadrupole couplings of various elements lay typically 10% from the measured ones, and within 25% four times in five, though small ones can be far off."}, "notes": ["The gradients are for atoms at rest. Vzz is the tensor's principal value of largest size. A coupling is the size of eQVzz/h, for the isotope's tabulated quadrupole moment Q (Stone, IAEA, INDC(NDS)-0833, 2021). A site's number counts its element's sites in the structure's order.", "Spin–orbit coupling is left out, which can move the gradients at and beside Hf. In our tests it moved some heavy elements' by next to nothing, and Bi's in Bi₂Se₃ by over half."], "caution": "Some of these results are doubtful; see the notes after them.", "structure": {"cell": {"a": 3.247, "c": 10.847}, "sites": [["Hf", "2g", 0, 0, 0.3379], ["Hf", "2h", 0.5, 0.5, 0.1516], ["Rh", "1a", 0, 0, 0], ["Zn", "1d", 0.5, 0.5, 0.5]], "relaxed_in": "r²SCAN", "starting_structure": "a guess, made by putting other elements into another crystal's structure, and relaxing or resizing it with learned potentials"}, "values": {"sites": {"Hf1": {"Vzz_1e21_V_per_m2": 9.57, "asymmetry": 0.0, "isotope": "177Hf", "quadrupole_coupling_size_MHz": 780, "highest_NQR_line_MHz": 167}, "Hf2": {"Vzz_1e21_V_per_m2": 1.57, "asymmetry": 0.0, "isotope": "177Hf", "quadrupole_coupling_size_MHz": 128, "highest_NQR_line_MHz": 27.5}, "Rh": {"Vzz_1e21_V_per_m2": -3.61, "asymmetry": 0.0}, "Zn": {"Vzz_1e21_V_per_m2": -1.62, "asymmetry": 0.0, "Vzz_axis": "along c", "isotope": "67Zn", "quadrupole_coupling_size_MHz": 4.77, "highest_NQR_line_MHz": 1.43}}}, "ground_state": {"method": "r²SCAN", "program": "dft", "energy_above_hull_meV_per_atom": 0, "magnetic_order": "none"}, "notes_on_the_results": {"notes": ["At Hf1, Hf2 and Rh, a coarser mesh of k-points may change the gradient by up to a quarter, or by 0.04 × 10²¹ V/m² where it is small."]}, "run_times": {"this_property": ["r²SCAN single point with electric field gradients (6 atoms, 3,380 k-points): 17 s on 16 vCPUs (AMD EPYC).", "r²SCAN single point with electric field gradients (6 atoms, 1,568 k-points): 38 s on 4 vCPUs (AMD EPYC).", "Together these used 7.1 vCPU-minutes."]}}